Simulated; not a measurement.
{"formula": "Mn2As2O7", "space_group": "C2/m", "property": "Bader charges", "method": {"name": "r²SCAN+U (U = 1.7 eV on Mn), with Bader's analysis of the density", "program": "our DFT code", "known_error": "In our tests on over 100 crystals, our DFT code's and VASP's mean charges of an element differed by 0.01 e in the median, and by about 0.3 e at most, in perchlorates, where our DFT code's match a calculation with all the electrons."}, "notes": ["A Bader charge is not an oxidation state: in a salt it's usually smaller, and in an alloy it also counts how the atoms share the space.", "Our own script averages the atoms' charges, and gives any maximum of the density on a bond between two like atoms of a non-metal or metalloid to those atoms.", "The remaining notes are on the crystal's structure and ground state.", "In our tests on oxides of divalent Mn or Ni, the gap in r²SCAN with a U was mostly too narrow, by up to 1.8 eV.", "r²SCAN+U can choose the wrong magnetic order, or give one to a crystal that really has none."], "caution": "The crystal's structure or ground state is in some doubt; see the notes after the results.", "values": {"mean_charges_e": {"Mn": 1.61, "As": 2.89, "O": -1.29}, "mean_basin_volumes_Å3": {"Mn": 10.7, "As": 7.3, "O": 14.8}}, "structure": {"cell": {"a": 6.78, "b": 8.774, "c": 4.822, "beta": 102.72}, "sites": [["Mn", "4g", 0, 0.3069, 0], ["As", "4i", 0.2308, 0, 0.4055], ["O", "2c", 0, 0, 0.5], ["O", "4i", 0.3949, 0, 0.7213], ["O", "8j", 0.2346, 0.1592, 0.2149]], "relaxed_in": "r²SCAN+U (U = 1.7 eV on Mn)", "starting_structure": "a measured one from the Crystallography Open Database"}, "ground_state": {"method": "r²SCAN+U", "program": "our DFT code", "energy_above_hull_meV_per_atom": 0, "magnetic_order": "antiferromagnetic"}, "notes_on_the_results": {"notes": ["The remaining notes are on the crystal's structure and ground state.", "In rougher runs, whose k-points may differ, another magnetic order has nearly the lowest one's energy, and a gap in r²SCAN+U that is about 0.3 eV narrower."]}, "run_times": {"this_property": ["Our DFT code, r²SCAN+U single point with Bader charges (22 atoms, 144 k-points, spin-polarised): 33 s on 16 vCPUs (AMD EPYC)."]}}